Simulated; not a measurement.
{"formula": "Ba4In2Te2S5", "space_group": "P4/mbm", "property": "core-level binding energy in X-ray photoemission", "of": {"line": "Te 3d5/2"}, "method": {"name": "HSE06 without the valence electrons' spin–orbit coupling, with a core electron taken out of one atom in a supercell of 52 atoms, and the valence electrons relaxed (ΔSCF)", "program": "dft", "known_error": "In our tests without moments, this calculation in HSE06 put 15 measured lines of elements past Ti too low by 0.4 to 2.8 eV, so only differences between one element's crystals should be set against measurements."}, "notes": ["The hole leaves the supercell charged. The DFT code adds 0.31 eV for its periodic images, with the electrons' permittivity of 5.7 to 6.2 that it gives in r²SCAN.", "Counted from the valence band's top, an energy tells as much of that top as of the atom's charge, and a spectrum that is counted from the Fermi level would lie higher.", "If the valence band's top is mainly of the p states of Te, spin–orbit coupling would raise it, and the energy with it, by tenths of an eV.", "The energies are the calculation's own, with no measured line to set their scale. In the supercell, the DFT code's search for a lower state of the electrons was off. Satellites, vibrations and surfaces are left out.", "The remaining notes are on the crystal's structure and ground state.", "The gap in r²SCAN+rVV10 is typically 20 to 30% too narrow, by our tests.", "With spin–orbit coupling a gap in r²SCAN+rVV10 is usually too narrow, so it needn't be nearer the real one than the gap without."], "values": {"binding_energy_from_the_valence_band_top_eV": 568.62, "counted_from": "the valence band's top"}, "structure": {"cell": {"a": 8.37, "c": 11.042}, "sites": [["Ba", "4e", 0, 0, 0.2815], ["Ba", "4g", 0.1576, 0.6576, 0], ["In", "4f", 0, 0.5, 0.3396], ["Te", "4h", 0.185, 0.685, 0.5], ["S", "2a", 0, 0, 0], ["S", "8k", 0.3433, 0.8433, 0.1952]], "relaxed_in": "r²SCAN+rVV10", "starting_structure": "a calculated one from the Materials Project"}, "ground_state": {"method": "r²SCAN+rVV10", "program": "dft", "energy_above_hull_meV_per_atom": 0, "magnetic_order": "none"}, "notes_on_the_results": {"notes": ["The same calculation in plain r²SCAN gives 571.61 eV. Part of that difference is the core's own, and alike in all of the element's crystals."]}, "run_times": {"this_property": ["HSE06 single point (26 atoms, 2×2×2 k-mesh): 24 s on 16 vCPUs (AMD EPYC).", "r²SCAN DFPT permittivity and Born charges with their ground state (26 atoms, 36 k-points, further k-points of its own for the field's response): 39 s on 16 vCPUs (AMD EPYC).", "pydefect, image-charge correction: 1 s on 4 vCPUs (Intel Xeon).", "HSE06 ΔSCF core-level binding energy from a ground state and a spin-polarised core-hole run (52 atoms, 4 k-points): 37 min on 32 vCPUs (Intel Xeon).", "r²SCAN+rVV10 single point (26 atoms, 2×2×2 k-mesh): 19 s on 4 vCPUs (AMD EPYC).", "r²SCAN single point (26 atoms, 2×2×2 k-mesh): 17 s on 4 vCPUs (AMD EPYC).", "r²SCAN ΔSCF core-level binding energy from a ground state and a spin-polarised core-hole run (52 atoms, 4 k-points): 57 s on 16 vCPUs (AMD EPYC).", "Together these used 20 vCPU-hours."]}}